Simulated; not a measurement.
{"formula": "Fe3Al2Si3O12", "space_group": "Ia-3d", "property": "the elastic constants, and the bulk, shear and Young's moduli", "method": {"name": "small strains, starting from the crystal as relaxed in r²SCAN", "program": "our DFT code", "run_in": "r²SCAN", "as_run": ["Our DFT code strained the relaxed crystal, in r²SCAN."], "in_general": "The cell is strained slightly along each independent direction, its atoms are relaxed, and the elastic constants are read from the stresses, in the ground state's own method and magnetic order. The moduli are Hill's means for a dense polycrystal at 0 K. They say how a perfect crystal gives at first, and nothing of when it yields or breaks. Our DFT code, VASP or ABINIT gives the forces and stresses, and our own scripts fit the constants to them. Outside our DFT code they also relax the atoms, and they correct VASP's stress for its cutoff."}, "notes": ["Our DFT code strained the relaxed crystal, in r²SCAN."], "caution": "Some of these results are doubtful; see the notes after them.", "values": {"bulk_modulus_in_GPa": null, "shear_modulus_in_GPa": null, "Young's_modulus_in_GPa": null}, "structure": {"cell": {"a": 11.515}, "sites": [["Fe", "24c", 0.125, 0, 0.25], ["Al", "16a", 0, 0, 0], ["Si", "24d", 0.375, 0, 0.25], ["O", "96h", 0.0341, 0.0491, 0.6527]], "relaxed_in": "r²SCAN", "starting_structure": "a measured one from the Crystallography Open Database"}, "notes_on_the_results": {"notes": ["Stiffness: no reliable result. A strained cell lies 0.3 meV per atom lower than it would if its stress were linear in the strain, so the stresses give no reliable elastic constants. That can happen where a strain lets an open shell's orbitals or spins settle into another state, or where the crystal is near an instability.", "A linear fit to the stresses all the same gives, in GPa, C₁₁ = 308, C₁₂ = 114, C₄₄ = 89.7 (atoms relaxed under strains of about 1%, averaged over magnetic domains). Hill's mean of those gives a bulk modulus of 179 GPa and a shear modulus of 92.5 GPa. These numbers may be far off, and don't count as results."], "on_the_method": {"caveats": ["Its ground state is ferrimagnetic by opposed spins, unequal in size or number, on sites that are all alike in the starting structure."]}}, "run_times": {"this_calculation": ["Our DFT code, r²SCAN relaxation in a fixed cell for the elastic constants, 7 runs (80 atoms, 72 k-points, spin-polarised): from 3.7 min (2 steps) to 25 min (5 steps) on 16 vCPUs, summing to 80 min.", "Our DFT code, r²SCAN single point for the elastic constants (80 atoms, 72 k-points, spin-polarised): 95 s on 16 vCPUs (Intel Xeon).", "Together these used 22 vCPU-hours."]}}